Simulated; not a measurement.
{"film": "amorphous Ga–Zn oxide (Ga:Zn = 1:2)", "defect": "one H in an oxygen vacancy", "method": "Plane-wave PAW DFT in VASP 6.6.1, with the potentials In_d, Ga_d_GW, Zn, O and H, at 450 eV, in a periodic amorphous cell of about 72 metal atoms, made self-consistent at the one k-point (¼, ¼, ¼). Each run begins with a rough one in PBEsol, which in a charged cell gives a BRMIX warning, as it starts from neutral atoms. Every run is a single point at a structure that r²SCAN relaxed in our DFT code, in a cell that a learned potential had quenched. A defect's structure is a minimum from a search about one site. It needn't be the lowest there, nor its charge the stable one. The cell has one defect for about 100 O, and a uniform background cancels any charge. Its O are matched to the perfect film's by the least movement, which also names any vacant site, and a distance from the defect is from the nearest of that site and its H. r²SCAN and LAK are meta-GGAs, and HSE06 is a screened hybrid. A quadrupole coupling, as NMR sees it, is C_Q = eQV_zz/h, where V_zz is the largest principal value in size of the electric field gradient at the nucleus, with the atoms at rest and no spin. η is that tensor's asymmetry, from 0 to 1, and near 1 the sign of C_Q means little. Q is 2.85783 for ²H, −25.58 for ¹⁷O, 772 for ¹¹⁵In, 107 for ⁷¹Ga and 122 for ⁶⁷Zn, in mb (Pyykkö, Mol. Phys. 116, 1328, 2018), the last good to 8%. The cores are frozen, so their polarisation is left out. The atoms described are any H, any hydroxyl's O, the nearest metal to any H on metal and, where electrons are trapped, the nearby metal or pair of metals whose spheres gain most s electrons in r²SCAN. Beside an H, those must also match the metals that hold the electrons in our DFT code. If that leaves no O or no metal, the most changed one is added, which is that within 4 Å whose 1s level the defect moves most, up or down. In, Ga and Zn count as bonded to O within 2.65, 2.35 and 2.5 Å, and to H within 2.45, 2.2 and 2.25, and H to O within 1.3.", "film's_making": "The film is modelled by 7 cubic, periodic and stoichiometric cells of 156 atoms, with no surface and no hydrogen of their own. A learned potential cooled each from a melt, at 30 K/ps from 1,900 to 700 K, at no pressure. Most compositions were cooled more slowly, but those like this one then tend to crystallise. 1 more of this film's cells was dropped for beginning to crystallise. r²SCAN relaxed the cells to zero pressure, though a cube keeps a shear stress of about 1 GPa, and aged them: it put a vacancy (neutral, and +2) or a proton at each O, or a hydride beside each metal atom, relaxed, undid that and relaxed again, and kept any form that was over 0.04 eV lower with no O–O or metal–metal bond. A wider search can still find lower ones. A sputtered or ALD film isn't made so, and its structure may differ.", "known_errors": "Against PySCF's r²SCAN with all electrons in 11 small molecules, the gradients at In, Ga and Zn were on average 10 to 12% too small with the usual potentials, and 2 to 4% with semicore ones, which free the next s and p shells. With either they were about 4% too small at O, and 3% too large at H. In four cells of amorphous InGaZnO₄, semicore potentials raised In's by 10%, Ga's by 9% and Zn's by 4%. No value here is corrected for that. In five defects' cells with the usual potentials, a cutoff of 600 eV or four k-points moved an element's in r²SCAN by under 1% on average. No larger cell was tried, and no second code has repeated a film.", "lab_check": "Against seven measured couplings of Zn, Ga and O in crystalline oxides and hydroxides, r²SCAN's median miss was 20%, which misses our bar of 15%, LAK's 20% and HSE06's 18%. r²SCAN's were 20 to 26% too small at three Ga, 43% at the one Zn, and up to 17% too large at three O. With semicore potentials, which we tried afterwards, its median miss was 18%. We found none at In or H, or in a film.", "series": "Quadrupole couplings: single H atoms in oxygen vacancies in amorphous Ga–Zn oxide (Ga:Zn = 1:2)", "cell": {"name": "cell 2, site 108", "atoms_with_no_defect": "Ga24 Zn48 O84", "side_Å": 12.45, "film's_density_g/cm³": 5.14}, "charge": "−1", "hydrogen_is": "H on metal", "metals_about_the_vacant_site_in_the_perfect_film": "Ga2Zn2", "atoms_within_4_Å_of_the_defect_or_described_below,_by_their_numbers_in_this_cell,_xyz_in_Å": "the vacant site: 0.07 -0.44 -0.03; H 155: 0.00 0.00 0.00; Ga 17: 1.21 0.90 -0.32; Zn 33: -2.26 -1.65 0.01; O 88: -2.73 0.43 0.13; Zn 52: 0.67 -2.95 -1.07; O 132: -0.42 0.98 2.60; O 118: 2.85 0.00 -0.41; O 97: -1.44 -2.12 1.70; O 146: 1.21 1.82 -1.91; Zn 34: -1.88 1.83 1.25; O 112: 1.52 2.35 0.93; O 90: 1.98 -1.17 2.32; O 145: -1.27 -3.09 -1.14; O 106: 1.56 -1.92 -2.41; Zn 68: -2.39 0.91 -1.94; O 131: 1.12 -3.41 0.73; Ga 19: -0.39 1.80 -2.90; Ga 22: 0.80 -0.35 3.33; O 72: -1.14 3.41 0.25; Ga 6: 3.18 -1.07 -1.85; Ga 15: 0.92 2.29 2.71; Ga 11: -0.55 -3.75 1.44; Zn 48: 3.55 -0.37 1.36; O 135: -2.36 -0.95 -2.85", "about_this_form": ["Its H is bonded as at charge +1, and metals nearby trap the two further electrons. Except in Ga-rich films with no In, such forms nearly always lie over their site's form at +1 in HSE06, even with the Fermi level at the conduction edge.", "The film doesn't go back once this defect is undone, so its changes include a lasting rearrangement."], "nuclei": [{"nucleus": "²H of atom 155", "is": "an H on metal", "neighbours_(and_how_many_O_each_metal_has)": "Ga at 1.55 Å (3 O); nearest O at 2.77 and 2.81 Å", "C_Q_MHz": {"r²SCAN": 0.08, "LAK": 0.083, "HSE06": 0.081}, "η": {"r²SCAN": 0.04, "LAK": 0.04, "HSE06": 0.05}}, {"nucleus": "¹⁷O of atom 88", "is": "the most changed O within 4 Å", "neighbours_(and_how_many_O_each_metal_has)": "Ga at 1.95 Å (4 O), Zn at 1.99 Å (4 O), Zn at 2.14 Å (4 O), Zn at 2.15 Å (3 O)", "from_the_defect_Å": 2.77, "in_the_perfect_film": "Ga at 1.86 Å (4 O), Zn at 1.88 Å (4 O), Zn at 2.00 Å (4 O)", "moved_from_there_Å": 0.46, "in_the_perfect_film_in_r²SCAN": {"C_Q_MHz": 4.58, "η": 0.9}, "C_Q_MHz": {"r²SCAN": -2.92, "LAK": -2.74, "HSE06": -3.04}, "η": {"r²SCAN": 0.79, "LAK": 0.83, "HSE06": 0.77}}, {"nucleus": "⁷¹Ga of atom 17", "is": "the nearest metal to an H on metal", "neighbours": "O at 1.84, 1.87 and 1.93 Å; H at 1.55 Å; nearest metal Zn at 3.15 Å", "from_the_defect_Å": 1.55, "in_the_perfect_film": "O at 1.81, 1.84, 1.87 and 1.89 Å; nearest metal Ga at 3.00 Å", "moved_from_there_Å": 0.17, "in_the_perfect_film_in_r²SCAN": {"C_Q_MHz": -7.8, "η": 0.61}, "C_Q_MHz": {"r²SCAN": -28.2, "LAK": -27.9, "HSE06": -28.8}, "η": {"r²SCAN": 0.42, "LAK": 0.42, "HSE06": 0.43}}, {"nucleus": "⁷¹Ga of atom 19", "is": "a metal with a share of the trapped electrons", "neighbours": "O at 1.88, 1.90 and 1.97 Å; nearest metal Zn at 2.39 Å", "from_the_defect_Å": 3.44, "in_the_perfect_film": "O at 1.82, 1.83, 1.85 and 1.86 Å; nearest metal Zn at 2.91 Å", "moved_from_there_Å": 0.46, "s_electrons_gained_in_r²SCAN": 0.13, "in_the_perfect_film_in_r²SCAN": {"C_Q_MHz": 7.6, "η": 0.4}, "C_Q_MHz": {"r²SCAN": -24.2, "LAK": -25.5, "HSE06": -25.6}, "η": {"r²SCAN": 0.63, "LAK": 0.6, "HSE06": 0.61}}, {"nucleus": "⁶⁷Zn of atom 68", "is": "a metal with a share of the trapped electrons", "neighbours": "O at 2.07, 2.07 and 2.15 Å; nearest metal Ga at 2.39 Å", "from_the_defect_Å": 3.21, "in_the_perfect_film": "O at 1.91, 1.99, 2.01 and 2.10 Å; nearest metal Zn at 2.82 Å", "moved_from_there_Å": 1.12, "s_electrons_gained_in_r²SCAN": 0.09, "in_the_perfect_film_in_r²SCAN": {"C_Q_MHz": -22.1, "η": 0.99}, "C_Q_MHz": {"r²SCAN": -24.4, "LAK": -25.3, "HSE06": -26.0}, "η": {"r²SCAN": 0.49, "LAK": 0.48, "HSE06": 0.46}}], "other_atoms_within_4_Å": {"columns": "the atom (and its neighbours), its distance from the defect in Å, C_Q in MHz in the perfect film in r²SCAN, the same here in r²SCAN, LAK and HSE06, and η here in r²SCAN", "rows": ["Zn 33 (4 O) 2.62 -15.3 24.4 24.9 -24.7 0.98", "Zn 52 (4 O) 2.78 24.8 29.1 29.6 29.6 0.51", "O 132 (Ga2Zn2) 2.81 -2.60 -2.56 -2.45 2.61 0.97", "O 118 (Ga2Zn) 2.84 5.01 5.04 4.65 5.26 0.62", "O 97 (Ga2Zn, was Ga3) 2.84 4.72 5.02 4.63 5.23 0.56", "O 146 (Ga2Zn) 2.91 5.39 4.51 4.25 4.70 0.17", "Zn 34 (4 O) 2.91 26.7 22.2 22.7 22.6 0.55", "O 112 (Ga2Zn2) 2.95 -3.34 -2.92 -2.83 -3.05 0.78", "O 90 (GaZn2) 3.11 4.95 4.77 4.41 4.93 0.78", "O 145 (GaZn3, was GaZn2) 3.17 5.04 3.14 3.14 3.16 0.76", "O 106 (GaZn3) 3.18 2.08 2.55 2.31 2.68 0.33", "O 131 (GaZn3) 3.24 2.23 2.50 2.37 2.58 0.91", "Ga 22 (4 O) 3.44 -20.6 28.5 28.5 29.7 0.69", "O 72 (GaZn2) 3.60 5.16 5.55 5.20 5.73 0.45", "Ga 6 (4 O) 3.65 19.3 19.6 19.7 20.6 0.59", "Ga 15 (4 O) 3.67 21.8 21.5 21.6 22.2 0.82", "Ga 11 (4 O) 3.67 -10.9 -11.3 -11.3 -11.8 0.17", "Zn 48 (4 O) 3.75 16.8 18.2 18.7 18.5 0.80", "O 135 (Zn4, was GaZn2) 3.77 3.92 2.54 2.37 2.70 0.87"]}, "run_times": ["r²SCAN ground state, with core levels and field gradients, in VASP, 2 runs (156 atoms): 390 to 499 s each on 16 vCPUs (AMD EPYC, Intel Xeon).", "LAK ground state, with core levels and field gradients, in VASP (156 atoms): 517 s on 16 vCPUs (Intel Xeon).", "HSE06 ground state, with core levels and field gradients, in VASP (156 atoms): 3,431 s on 16 vCPUs (AMD EPYC)."]}